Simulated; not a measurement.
{"title": "On HfF₄(-111), one Hf atom takes 3 Cl in exchange for the surface's halide", "sort": "ligand exchange", "process": "A model of a step in thermal atomic layer etching. Materials and reagents are varied systematically, so this pair needn't be a known or workable etch.", "surface": "HfF₄(-111). The reacting atom is one of the top Hf atoms, chosen for its low coordination. It starts with 6 F as neighbours, of which 2 F are terminal.", "notation": "Each energy is that of its equation's right side less the left, so it's negative where energy is released. What isn't in square brackets is a gas.", "series": [{"series": "On fluorides and fluorinated surfaces, a metal atom takes 3 Cl in exchange for the surface's halide", "what_changes": "the surface", "here": "HfF₄(-111)"}, {"series": "On surfaces of HfF₄, a metal atom takes 3 Cl in exchange for the surface's halide", "what_changes": "the face or the site", "here": "HfF₄(-111)"}, {"series": "On HfF₄(-111), one Hf atom takes 3 of an anionic ligand in exchange for the surface's halide", "what_changes": "the ligand", "here": "Cl"}, {"series": "On HfF₄(-111), one Hf atom takes one Cl after another", "what_changes": "their number", "here": 3}], "method": {"slab": "The slab was cut from the crystal, at r²SCAN+rVV10's lattice, as a stoichiometric and nonpolar one whose ending the learned potential PET-MAD chose. Both its sides were relaxed in r²SCAN+rVV10 before its lowest atoms were held. For this record DFT relaxed all but the 69 held atoms of the slab's 195 (Hf₃₉F₁₅₆), in a periodic cell of 12.51 by 15.25 Å at 111° (1.78 nm²) that is 35 Å high.", "dft": "Plane-wave PAW DFT in our DFT code, with a cutoff of 570 eV (around which the plane waves fade out), the Γ point alone, Gaussian smearing of 0.02 eV and a dipole correction. Each gas is one molecule in a box, at the same cutoff. Structures were converged on r²SCAN+rVV10's own forces, to 0.03 eV/Å unless a doubt says otherwise, by our optimiser, in which a learned potential only chooses the next point. Each energy is then a single point with a search for lower electronic states, magnetic ones included. The values in HSE06-D3(BJ), rev-vdW-DF2, RPBE and ωB97M-V are such single points on r²SCAN+rVV10's structures, and not those methods' own minima or saddles. RPBE has no dispersion term, so can put a state that dispersion binds, as it does a large adsorbed molecule, far too high.", "search": "Each changed surface was searched with the potential PET-MAD-S 1.6, learned from r²SCAN without spin, with D3(BJ) added, in 432 to 480 relaxations from random starts, short hot dynamics, ligands placed anew and hops of anions. Only forms in which every ligand is whole and bonded to the reacting atom, and no other metal atom has moved by over 1.6 Å, were counted. Those counts include a deeper search, from new starts and with more moves of anions, for the surface with 2 Cl on its Hf atom and 2 F fewer, the surface with 3 Cl on its Hf atom and 3 F fewer and the surface without its Hf atom and 4 F. The vacancy was also searched without the limit on moves, which gained 0.1 eV at most. Molecules' shapes and spins were searched with the learned potential OrbMol-v2. DFT relaxed the lowest one or few of each, and its own lowest is given. A lower form may exist.", "crystal": "The bulk crystal is HfF₄ in the space group C2/c, relaxed in r²SCAN+rVV10, with a 3×3×4 mesh of k-points."}, "known_errors": ["This sort missed our check against the temperatures at which chlorosilanes and TiCl₄ begin to etch fluoride powders, which tests only an order. Over 17 cases, the energy of an atom's whole removal from one flat face in r²SCAN+rVV10 put 28 of 38 like pairs (74%) in the measured order, where the mark was 75% and chance gives 50%. Those cases rest on seven slabs, and no other ligand or sort of surface was tested.", "A search with twice the effort and another seed led DFT to a form of one of the changed surfaces over 0.1 eV lower in 11 of 46 repeated cases (by up to 1.33 eV). Those repeats were made without any deeper search. On halides, slabs with 1.5 to 2.1 times the atoms changed 12 cases' energies by 0.076 eV on average (2.1% of their mean size), and by at most 0.22. VASP, on the same structures and where it found the same total moments, changed 26 cases' energies by 0.035 eV on average (1.3% of their mean size), and by at most 0.18. A finer k-mesh changed 24 cases' energies by 0.007 eV on average (0.2% of their mean size), and by at most 0.08.", "With two or more ligands on the atom, one search alone can miss a far lower form. ", "Molecules and crystals passed our check of the changes between like cases, against measured or tabulated enthalpies, which include the vibrations that these energies lack. r²SCAN+rVV10's mean errors, with their shares of the enthalpies' mean size, were 0.17 eV (5%) for 19 sublimations of halides, 0.10 eV (9%) for 13 gaseous dimers and adducts, 0.31 eV (33%) for 9 gas reactions that each exchange two to four F for Cl (half of it from InF₃ alone) and 0.33 eV (35%) for 4 reactions that form gaseous acetylacetonates. In the first two groups its values mostly lie above the enthalpies. On r²SCAN+rVV10's structures the four shares were 4, 8, 50 and 52% in HSE06-D3(BJ); 11, 10, 39 and 46% in rev-vdW-DF2; 43, 42, 41 and 53% in RPBE; 4, 5, 35 and 24% in ωB97M-V.", "Energies are electronic ones, extrapolated to no smearing, with no zero-point, thermal or entropy terms and no spin–orbit coupling. They hold for this slab and coverage, and the slab's size wasn't varied for this case.", "These are differences between minima. No barrier was calculated, nor any decomposition of the ligands, and each gas is the one written molecule, though some would condense or form larger ones."], "values": [{"quantity": "energy to take up the last ligand from its acid", "definition": "[the surface with 2 Cl on its Hf atom and 2 F fewer] + HCl → [the surface with 3 Cl on its Hf atom and 3 F fewer] + HF", "eV": {"r²SCAN+rVV10": 0.53, "HSE06-D3(BJ)": 0.41, "rev-vdW-DF2": 0.51, "RPBE": 0.65, "ωB97M-V": 0.55}, "agreement": "The 4 methods with dispersion agree on the sign, and span 0.14 eV, or 26% of r²SCAN+rVV10's value. RPBE, without dispersion, has the same sign as r²SCAN+rVV10."}, {"quantity": "energy for the atom to leave with its ligands", "definition": "[the surface with 3 Cl on its Hf atom and 3 F fewer] → [the surface without its Hf atom and 4 F] + HfFCl₃", "eV": {"r²SCAN+rVV10": 2.55, "HSE06-D3(BJ)": 2.51, "rev-vdW-DF2": 2.0, "RPBE": 0.53, "ωB97M-V": 2.54}, "agreement": "The 4 methods with dispersion agree on the sign, and span 0.55 eV, or 22% of r²SCAN+rVV10's value. RPBE, without dispersion, has the same sign as r²SCAN+rVV10."}, {"quantity": "energy for the atom to leave as its plain halide", "definition": "[the starting surface] → [the surface without its Hf atom and 4 F] + HfF₄", "eV": {"r²SCAN+rVV10": 2.96, "HSE06-D3(BJ)": 2.79, "rev-vdW-DF2": 2.35, "RPBE": 1.16, "ωB97M-V": 2.95}, "agreement": "The 4 methods with dispersion agree on the sign, and span 0.61 eV, or 21% of r²SCAN+rVV10's value. RPBE, without dispersion, has the same sign as r²SCAN+rVV10."}, {"quantity": "energy of the whole removal from this site", "definition": "[the starting surface] + 3 HCl → [the surface without its Hf atom and 4 F] + HfFCl₃ + 3 HF", "eV": {"r²SCAN+rVV10": 3.52, "HSE06-D3(BJ)": 3.17, "rev-vdW-DF2": 2.98, "RPBE": 1.82, "ωB97M-V": 3.51}, "agreement": "The 4 methods with dispersion agree on the sign, and span 0.54 eV, or 15% of r²SCAN+rVV10's value. RPBE, without dispersion, has the same sign as r²SCAN+rVV10."}, {"quantity": "energy of the whole removal from the bulk crystal", "definition": "[one Hf atom's share of the bulk crystal] + 3 HCl → HfFCl₃ + 3 HF", "eV": {"r²SCAN+rVV10": 3.29, "HSE06-D3(BJ)": 2.75, "rev-vdW-DF2": 2.61, "RPBE": 1.14, "ωB97M-V": 3.33}, "agreement": "The 4 methods with dispersion agree on the sign, and span 0.72 eV, or 22% of r²SCAN+rVV10's value. RPBE, without dispersion, has the same sign as r²SCAN+rVV10."}, {"quantity": "energy to take up the last ligand from another reagent", "definition": "[the surface with 2 Cl on its Hf atom and 2 F fewer] + SiCl₄ → [the surface with 3 Cl on its Hf atom and 3 F fewer] + SiFCl₃", "eV": {"r²SCAN+rVV10": -0.01, "HSE06-D3(BJ)": -0.03, "rev-vdW-DF2": 0.03, "RPBE": 0.19, "ωB97M-V": 0.03}, "agreement": "The 4 methods with dispersion lie on both sides of zero, and span 0.06 eV."}, {"quantity": "energy of the whole removal from this site by that reagent", "definition": "[the starting surface] + 3 SiCl₄ → [the surface without its Hf atom and 4 F] + HfFCl₃ + 3 SiFCl₃", "eV": {"r²SCAN+rVV10": 1.89, "HSE06-D3(BJ)": 1.86, "rev-vdW-DF2": 1.54, "RPBE": 0.44, "ωB97M-V": 1.94}, "agreement": "The 4 methods with dispersion agree on the sign, and span 0.40 eV, or 21% of r²SCAN+rVV10's value. RPBE, without dispersion, has the same sign as r²SCAN+rVV10."}], "notes": ["In the search for the surface with 3 Cl on its Hf atom and 3 F fewer, the learned potential met a form 0.33 eV below its own lowest, in which a ligand was no longer bonded to the reacting atom, and which DFT didn't calculate. That form was passed over, so the state may be metastable."], "states": {"about": "All of these are r²SCAN+rVV10's, unless a key names another method. An atom's number is its place in the cell, and a bonded neighbour is any atom within about 1.3 times the sum of the covalent radii. A slab's gap and edges are those of the whole thin slab at its k-points, surface states and underside included, so they aren't the material's own. Where a molecule has no bound empty level, its LUMO is a state of its box. The dipole is the whole cell's, and is positive where its positive end is on top. Numbers differ from state to state. Positions are those of the reacting atom, its ligands and their bonded neighbours, or of the atoms around a vacancy, with the vacuum along +z.", "each": [{"state": "the starting surface", "formula": "Hf₃₉F₁₅₆", "bonded_neighbours_Å": {"Hf13": "F174 1.88, F175 1.88, F153 2.07, F76 2.08, F77 2.09, F82 2.13"}, "bonds_that_tie_it_to_the_surface_Å": {"Hf13": [2.07, 2.08, 2.09, 2.13]}, "bader_charges_e": {"Hf13": 2.89}, "gap_eV": {"r²SCAN+rVV10": 6.02, "HSE06-D3(BJ)": 7.61}, "band_edges_from_the_vacuum_eV": {"r²SCAN+rVV10": {"highest_filled": -10.51, "lowest_empty": -4.49}, "HSE06-D3(BJ)": {"highest_filled": -11.7, "lowest_empty": -4.09}}, "dipole_e_Å": -0.11, "positions_Å": "Hf13 6.33 10.29 19.48; F76 5.63 12.05 18.63; F77 7.32 10.35 17.64; F82 4.81 9.64 18.13; F153 6.89 8.31 19.21; F174 7.81 11.00 20.38; F175 5.08 10.06 20.86"}, {"state": "the surface with 2 Cl on its Hf atom and 2 F fewer", "formula": "Hf₃₉Cl₂F₁₅₄", "other_starts_relaxed_by_dft_lie_higher_by_eV": [0.29, 0.44], "bonded_neighbours_Å": {"Hf13": "F173 2.06, F76 2.07, F77 2.08, F82 2.12, Cl195 2.31, Cl194 2.31"}, "bonds_that_tie_it_to_the_surface_Å": {"Hf13": [2.06, 2.07, 2.08, 2.12]}, "ligands'_bonds_to_metal_atoms_Å": ["Cl: Cl194–Hf13 2.31", "Cl: Cl195–Hf13 2.31"], "rise_from_its_starting_place_Å": 0.0, "bader_charges_e": {"Hf13": 2.72, "Cl194": -0.6, "Cl195": -0.59, "sum over the ligands": -1.19}, "gap_eV": {"r²SCAN+rVV10": 4.36, "HSE06-D3(BJ)": 5.41}, "dipole_e_Å": -0.08}, {"state": "the surface with 3 Cl on its Hf atom and 3 F fewer", "formula": "Hf₃₉Cl₃F₁₅₃", "other_starts_relaxed_by_dft_lie_higher_by_eV": [0.16, 0.27], "bonded_neighbours_Å": {"Hf13": "F76 2.04, F77 2.11, F82 2.14, Cl194 2.31, Cl193 2.31, Cl195 2.47"}, "bonds_that_tie_it_to_the_surface_Å": {"Hf13": [2.04, 2.11, 2.14]}, "ligands'_bonds_to_metal_atoms_Å": ["Cl: Cl193–Hf13 2.31", "Cl: Cl194–Hf13 2.31", "Cl: Cl195–Hf13 2.47, Cl195–Hf36 2.63"], "rise_from_its_starting_place_Å": 0.08, "bader_charges_e": {"Hf13": 2.65, "Cl193": -0.59, "Cl194": -0.58, "Cl195": -0.64, "sum over the ligands": -1.81}, "gap_eV": {"r²SCAN+rVV10": 4.33, "HSE06-D3(BJ)": 5.38}, "band_edges_from_the_vacuum_eV": {"r²SCAN+rVV10": {"highest_filled": -8.8, "lowest_empty": -4.46}, "HSE06-D3(BJ)": {"highest_filled": -9.43, "lowest_empty": -4.05}}, "dipole_e_Å": -0.08, "positions_Å": "Hf13 6.29 10.53 19.55; Hf36 7.29 6.43 18.06; F76 5.60 12.16 18.53; F77 7.27 10.34 17.70; F82 4.86 9.67 18.20; Cl193 4.67 10.67 21.20; Cl194 8.11 11.60 20.47; Cl195 6.93 8.18 19.98"}, {"state": "HCl", "formula": "HCl", "bonded_neighbours_Å": {"H1": "Cl2 1.28"}, "bader_charges_e": {"H1": 0.29, "Cl2": -0.29}}, {"state": "HF", "formula": "HF", "bonded_neighbours_Å": {"H1": "F2 0.92"}, "bader_charges_e": {"H1": 0.72, "F2": -0.72}}, {"state": "the surface without its Hf atom and 4 F", "formula": "Hf₃₈F₁₅₂", "other_starts_relaxed_by_dft_lie_higher_by_eV": [0.0, 0.03, 0.03, 0.12], "bonded_neighbours_Å": {"F170": "Hf32 2.03, Hf9 2.42", "F75": "Hf35 2.17, Hf11 2.18", "Hf9": "8 F at 1.87 to 2.57", "Hf35": "F174 1.87, F149 2.04, F161 2.04, F155 2.13, F139 2.15, F75 2.17, F152 2.21", "Hf32": "F170 2.03, F152 2.04, F79 2.04, F80 2.07, F73 2.10, F154 2.11, F142 2.14", "F149": "Hf35 2.04, Hf20 2.21", "Hf20": "8 F at 1.90 to 2.27"}, "gap_eV": {"r²SCAN+rVV10": 6.05, "HSE06-D3(BJ)": 7.62}, "dipole_e_Å": 0.03, "positions_Å": "Hf9 4.80 12.93 17.19; Hf20 10.87 8.55 17.15; Hf32 4.08 8.89 16.50; Hf35 7.25 6.85 17.81; F75 7.18 8.93 17.17; F149 9.14 7.55 18.10; F170 4.79 10.53 17.47"}, {"state": "HfFCl₃", "formula": "HfCl₃F", "bonded_neighbours_Å": {"Hf1": "F2 1.87, Cl5 2.31, Cl4 2.31, Cl3 2.31"}, "bader_charges_e": {"Hf1": 2.5, "F2": -0.67, "Cl3": -0.61, "Cl4": -0.61, "Cl5": -0.61}, "homo_lumo_gap_eV": {"r²SCAN+rVV10": 6.11, "HSE06-D3(BJ)": 7.06}, "positions_Å": "Hf1 7.57 7.34 7.49; F2 6.31 6.49 6.40; Cl3 7.07 9.59 7.59; Cl4 7.45 6.40 9.60; Cl5 9.67 7.01 6.59"}, {"state": "HfF₄", "formula": "HfF₄", "bonded_neighbours_Å": {"Hf1": "F5 1.89, F2 1.89, F4 1.89, F3 1.89"}, "bader_charges_e": {"Hf1": 2.78, "F5": -0.69}}, {"state": "SiCl₄", "formula": "SiCl₄", "bonded_neighbours_Å": {"Si1": "Cl3 2.02, Cl2 2.02, Cl5 2.02, Cl4 2.02"}, "bader_charges_e": {"Si1": 3.03, "Cl5": -0.76}}, {"state": "SiFCl₃", "formula": "SiCl₃F", "bonded_neighbours_Å": {"Si1": "F2 1.57, Cl3 2.01, Cl4 2.01, Cl5 2.01"}, "bader_charges_e": {"Si1": 3.14, "F2": -0.86, "Cl5": -0.76}}]}, "run_times": ["r²SCAN+rVV10 relaxation in our DFT code, with the learned potential PET-MAD choosing the steps, 17 runs (190 to 195 atoms): 114 to 1,067 s each on 16 vCPUs (AMD EPYC, Intel Xeon).", "r²SCAN+rVV10 single point in our DFT code, with a search for lower electronic states, 17 runs (190 to 195 atoms): 252 to 874 s each on 16 vCPUs (AMD EPYC, Intel Xeon, Intel Xeon 6975P-C).", "search for low forms with the learned potential PET-MAD and D3(BJ), 10 runs (190 to 195 atoms): 2,137 to 8,924 s each on 16 vCPUs (AMD EPYC, Intel Xeon).", "rev-vdW-DF2 single point in our DFT code, with a search for lower electronic states, 5 runs (190 to 195 atoms): 109 to 389 s each on 16 vCPUs (AMD EPYC, AMD EPYC 9755, Intel Xeon).", "RPBE single point in our DFT code, with a search for lower electronic states, 5 runs (190 to 195 atoms): 140 to 289 s each on 16 vCPUs (AMD EPYC 9755, Intel Xeon).", "HSE06-D3(BJ) single point in our DFT code, with a search for lower electronic states (195 atoms): 31 s on one H200.", "ωB97M-V single point in our DFT code, with a search for lower electronic states (195 atoms): 111 s on one H200.", "HSE06-D3(BJ) single point in our DFT code, with a search for lower electronic states, 4 runs (190 to 195 atoms): 33 to 36 s each on one H100.", "ωB97M-V single point in our DFT code, with a search for lower electronic states, 4 runs (190 to 195 atoms): 108 to 155 s each on one H100.", "search for a molecule's low forms with the learned potential OrbMol-v2, 6 runs (2 to 5 atoms): 7 to 18 s each on 8 vCPUs (AMD EPYC, Intel Xeon).", "r²SCAN+rVV10 relaxation of a molecule in our DFT code, with the learned potential OrbMol-v2 choosing the steps, 6 runs (2 to 5 atoms): 12 to 21 s each on 16 vCPUs (AMD EPYC).", "r²SCAN+rVV10 single point of a molecule in our DFT code, with a search for lower electronic states, 6 runs (2 to 5 atoms): 31 to 57 s each on 8 vCPUs (AMD EPYC).", "rev-vdW-DF2 single point of a molecule in our DFT code, with a search for lower electronic states, 6 runs (2 to 5 atoms): 18 to 27 s each on 8 vCPUs (AMD EPYC).", "RPBE single point of a molecule in our DFT code, with a search for lower electronic states, 6 runs (2 to 5 atoms): 9 to 15 s each on 8 vCPUs (AMD EPYC).", "HSE06-D3(BJ) single point of a molecule in our DFT code, with a search for lower electronic states, 4 runs (2 to 5 atoms): 17 to 28 s each on 8 vCPUs (AMD EPYC).", "ωB97M-V single point of a molecule in our DFT code, with a search for lower electronic states, 4 runs (2 to 5 atoms): 60 to 99 s each on 8 vCPUs (AMD EPYC).", "HSE06-D3(BJ) single point of a molecule in our DFT code, with a search for lower electronic states, 2 runs (5 atoms): 11 to 12 s each on one H200.", "ωB97M-V single point of a molecule in our DFT code, with a search for lower electronic states (5 atoms): 15 s on one H200.", "ωB97M-V single point of a molecule in our DFT code, with a search for lower electronic states (5 atoms): 17 s on one H100.", "r²SCAN+rVV10 single point of the bulk crystal in our DFT code, with a search for lower electronic states (30 atoms): 32 s on 16 vCPUs (AMD EPYC).", "rev-vdW-DF2 single point of the bulk crystal in our DFT code, with a search for lower electronic states (30 atoms): 13 s on 16 vCPUs (AMD EPYC).", "RPBE single point of the bulk crystal in our DFT code, with a search for lower electronic states (30 atoms): 12 s on 16 vCPUs (AMD EPYC).", "HSE06-D3(BJ) single point of the bulk crystal in our DFT code, with a search for lower electronic states (30 atoms): 26 s on one H200.", "ωB97M-V single point of the bulk crystal in our DFT code, with a search for lower electronic states (30 atoms): 43 s on one H200."]}